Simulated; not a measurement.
{"formula": "MgCdSi2As4", "space_group": "I-4", "property": "point defect", "of": {"defect": "Cd vacancy"}, "method": {"name": "HSE06 supercell at one k-point, with the atoms held where r²SCAN left them after a search in PBEsol, and corrected for its size", "program": "VASP 6.6.1, with our DFT code for the band gap and the permittivities, and pydefect 0.10.1 for the correction"}, "notes": ["Charges from +2 to −2 were calculated, in a supercell of 48 atoms whose images lie 10.8 Å apart. There, at one mean-value k-point, away from Γ, VASP relaxed 23 defect structures with PBEsol, and then, with r²SCAN, the best at each charge that the defect held. A relaxation stops, often at its first step in the second functional, once it is predicted to gain under 4 meV more in the first or 8 meV in the second, and that gain is counted. One that runs out of steps may have up to 50 meV left. The size correction (after Kumagai and Oba) uses a static permittivity of 12.0 to 12.3 by axis.", "At a charge of 0 or above, the vacancy's holes can bond the anions around it in many ways. So further starting structures brought those anions together, or moved one towards the empty site. The most promising new structures, if any, were also relaxed in r²SCAN, and count where it finds them clearly lower. A still lower one isn't ruled out.", "Each charge's spin was chosen at a k-point that splits degenerate levels, and in PBEsol unless another came close there, so a higher one may be the true one.", "The remaining notes are on the crystal's structure and ground state.", "The gap in r²SCAN is typically 20 to 30% too narrow, by our tests."], "caution": "Some of these results are doubtful; see the notes after them.", "values": {"host_band_gap_eV": 1.88, "stable_charges": [0, -1, -2], "transition_levels": [{"charges": "0/-1", "above_valence_band_eV": null, "below_conduction_band_eV": null}, {"charges": "-1/-2", "above_valence_band_eV": 0.65, "below_conduction_band_eV": 1.23}]}, "structure": {"cell": {"a": 5.913, "c": 10.823}, "sites": [["Mg", "2a", 0, 0, 0], ["Cd", "2c", 0, 0.5, 0.25], ["Si", "2b", 0, 0, 0.5], ["Si", "2d", 0, 0.5, 0.75], ["As", "8g", 0.2114, 0.2535, 0.6229]], "relaxed_in": "r²SCAN", "starting_structure": "a calculated one from the Open Quantum Materials Database"}, "ground_state": {"method": "r²SCAN", "program": "our DFT code", "energy_above_hull_meV_per_atom": 0, "magnetic_order": "none"}, "notes_on_the_results": {"notes": ["VASP then ran HSE06 on five of the defect's structures and on the perfect cell, with the atoms held. Those are the states that were stable in r²SCAN or might become so, and the hybrid hasn't tested any other charge. The valence-band top is the perfect cell's highest level, moved by r²SCAN's step from its k-point to the true top, and the gap of 1.9 eV is HSE06's by our DFT code.", "A carrier is widely spread in the hybrid. In so small a cell its exchange with itself and the size correction then make its level too deep, so that isn't settled. In our tests such acceptors came out 0.15 to 0.35 eV deeper than measured.", "As the Fermi level rises through the gap, the defect's charge goes from 0 to −1, then −2. (0/−1) isn't settled, and came out 0.35 eV above the valence-band top and 1.53 eV below the conduction-band bottom. (−1/−2) lies 0.65 eV above the valence-band top and 1.23 eV below the conduction-band bottom. No positive state was found to be stable in the gap (though the crossing (+2/0) lies only 0.01 eV inside the valence band).", "Counting from the valence-band top, the study from r²SCAN's energies, in the same gap, has (+2/0) at 0.06 eV; (0/−1) at 0.12 eV; (−1/−2) at 0.45 eV.", "At a charge of −2, its 4 nearest As (at first 2.66 Å away) move about 0.25 Å inwards. At a charge of −1, with one unpaired electron and 56% of the atoms' spin on two As, its 4 nearest As (at first 2.66 Å away) move about 0.25 Å inwards. At a charge of 0, with two unpaired electrons and 55% of the atoms' spin on two As, its 4 nearest As (at first 2.66 Å away) move by 0.1 to 0.3 Å inwards.", "At a charge of 0 and −1 a carrier has a wide orbital, which in so small a cell gains up to 0.12 eV too much by exchange with itself, so it may be bound that much less."], "on_the_method": {"known_error": "This sort of defect wasn't checked systematically, but donors' levels deeper than 0.1 eV were 0.3 eV from measured ones on average, and anion vacancies' 0.5 eV."}}, "run_times": {"this_property": ["Our DFT code, r²SCAN single point (8 atoms, 4×4×4 k-mesh): 8 s on 4 vCPUs (Intel Xeon 6975P-C).", "Our DFT code, HSE06 single point with band energies (8 atoms, 4×4×4 k-mesh, bands at 4 k-points): 51 s on 16 vCPUs (Intel Xeon).", "Our DFT code, r²SCAN single point with band energies (8 atoms, 5×5×5 k-mesh, bands at 4 k-points): 10 s on 4 vCPUs (Intel Xeon Platinum 8259CL).", "Our DFT code, r²SCAN DFPT Γ-point phonons, permittivity and Born charges with their ground state (8 atoms, 75 k-points, 7×7×7 k-mesh for the density and further k-points of its own for the field's response): 2.8 min on 4 vCPUs (Intel Xeon 6975P-C).", "pydefect, finite-size charge corrections, 27 runs: 2 to 4 s each on 4 vCPUs (AMD EPYC), summing to 75 s.", "Its runs, timed or not, include those on the perfect crystal, and the semilocal search for the defect's structures."]}}